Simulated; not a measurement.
{"formula": "Cu2Ag3Au4", "space_group": "C2/m", "property": "plasma frequency and Fermi velocity", "method": {"name": "r²SCAN", "program": "The DFT code and BoltzTraP2 26.3.1", "known_error": "In our tests on 28 metals, its plasma frequencies missed the measured ones by 13% in the median and were mostly too high, most of all in the magnets Fe and FeSn, at 1.7 and 2.6 times the measured."}, "notes": ["BoltzTraP2 interpolated the bands from 2896 irreducible k-points. The sums over the Fermi surface are at 300 K, without spin–orbit coupling. The plasma frequency is Drude's, unscreened. All electrons are taken to have one mean free path λ, which isn't calculated. Correlations that make electrons heavier are left out."], "structure": {"cell": {"a": 8.939, "b": 3.95, "c": 8.605, "beta": 106.46}, "sites": [["Cu", "4i", 0.3323, 0, 0.7791], ["Ag", "2a", 0, 0, 0], ["Ag", "4i", 0.3327, 0, 0.4449], ["Au", "4i", 0.0041, 0, 0.3269], ["Au", "4i", 0.3293, 0, 0.1131]], "relaxed_in": "r²SCAN", "starting_structure": "a calculated one from the Alexandria database"}, "values": {"plasma_frequency_eV": 7.7, "rms_fermi_velocity_1e5_m_per_s": 11.8, "resistivity_times_mean_free_path_1e-16_ohm_m2": 10.1, "lowest_plasma_frequency_eV": 7.05, "highest_plasma_frequency_eV": 8.03, "resistivity_times_mean_free_path_along_best_axis_1e-16_ohm_m2": 9.34, "resistivity_times_mean_free_path_along_worst_axis_1e-16_ohm_m2": 11.7}, "ground_state": {"method": "r²SCAN", "program": "dft", "energy_above_hull_meV_per_atom": 51, "magnetic_order": "none"}, "notes_on_the_results": {"notes": ["The plasma frequency is 8.03 eV at 15° from the normal to the bc plane, 7.98 along b and 7.05 at 15° from c, with a root mean square of 7.70. On their own k-mesh, these sums have 0.26 states per eV and atom at the Fermi level.", "The resistivity times λ is 9.34 × 10⁻¹⁶ Ω m² at 19° from the normal to the bc plane, 9.47 along b and 11.7 at 19° from c, with a harmonic mean of 10.1."]}, "run_times": {"this_property": ["r²SCAN single point with band energies, 11 runs (9 atoms, 300 k-points): from 17 s (bands at 404 k-points) to 67 s (bands at 607 k-points) on 16 vCPUs, summing to 6.4 min.", "BoltzTraP2, band interpolation and Boltzmann transport, 4 runs (9 atoms, 5 bands): from 8 s (163 irreducible k-points) to 41 s (2,896 irreducible k-points) on 4 vCPUs (Intel Xeon), summing to 74 s.", "Together these used 1.8 vCPU-hours."]}}